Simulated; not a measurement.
{"material": "amorphous SiO₂/largely crystalline HfO₂ with an oxide layer of Tb", "family": "dipole layers between amorphous silica and largely crystalline hafnia", "design": {"dopant": "Tb", "codopant": null, "share": 50}, "added_cations_1e14_per_cm2": {"Tb": 7.26}, "method": "Learned potentials made this structure. NEP89 quenched the two films, and PET-MAD relaxed them, and then, with every mass set to 25 u, melted the middle of the stack at 5000 K, held it at 3200 K for 4.5 ps, cooled it to 1400 K in 9 ps and then to 100 K, and relaxed it. r²SCAN in our DFT code at 500 eV (PAW, Γ point, dipole correction) then relaxed it for up to 12 steps, towards 0.12 eV/Å. Atoms tagged 0 stayed where the potentials put them, and those tagged 2 moved as one body. The undoped stacks' and crystalline oxides' values were calculated beforehand in our DFT code, with the same PAW files. A threshold shift is the vacuum step of a blank, which is the same stack with a layer of HfO₂, less this stack's. The learned potential is poor for open 4f shells, so it melted Y in place of Tb, and only the DFT relaxation tells the two apart. There Tb is trivalent, with its 4f electrons held in the core, so their levels are left out of the gap.", "check_against_measurements": "This method missed its check: for six elements, differences between mean shifts were 0.32 V off, where 0.25 was allowed and predicting no change gives 0.44. That supports a large change's direction, and not its size. The other quantities are unchecked. No measured shift was compared for Tb.", "limits": "There is no silicon channel, gate metal or fixed charge, and the layer was put at the interface by hand. The potentials have no explicit long-range electrostatics. PET-MAD's energies favour large dipoles more than r²SCAN's do, so it probably exaggerates differences between layers. The slab's free faces can set its gap. The melt's height is fixed by an assumed volume for each oxide, which the added thickness mostly repeats.", "note": "This is one small glass. Its step scatters from glass to glass by 0.6 to 1.2 V, depending on the layer, so only the mean of many is a prediction. A state's shares are as our DFT code divides it among the atoms, and another division would give other shares.", "caution": "Some of these results are doubtful; see the notes after them.", "zero_of_the_shifts": "The blank only adds HfO₂ to HfO₂, which should shift nothing, yet its vacuum step lies 0.26 ± 0.05 V from that of the stack with no layer, for an unknown cause. So the zero of these shifts is unsure by about that much, and those from the blank were mostly more negative than the measured ones.", "threshold_shift_of_all_cells_V": {"mean": -0.387, "standard_error": 0.08, "cells": 128, "mean_from_the_stack_with_no_layer": -0.123}, "r2SCAN": {"vacuum_step_hafnia_less_silica_eV": -2.029, "slab_gap_eV": 4.052, "highest_filled_state_shares": {"O": 0.95, "Si": 0.05, "Hf": 0.0, "Tb": 0.0}, "lowest_empty_state_shares": {"O": 0.4, "Si": 0.0, "Hf": 0.6, "Tb": 0.0}, "threshold_shift_V": 1.022, "largest_force_left_eV_per_angstrom": 0.09, "dopants": {"Tb": {"effective_coordination_number": 5.3, "oxygen_bond_angstrom": 2.286, "share_of_its_oxygens_on_Si": 0.53, "share_of_its_oxygens_on_Hf": 0.59}}, "Si_O_Si_bridges": 40, "oxygens_on_one_Si": 16, "O_O_bonds": 0}, "structure_from_the_learned_potentials": {"cell_angstrom": [10.5, 10.5, 29.0], "elements": "O Si O Si O O O O O O Si O Si O O O O Si O Si O O O Si O O Si O O O O Si Si Si O O Si O Si O O O O O O O Si Si Si O Si O Si Si O Si O O O O Si O Si Si O O O O O O Si O O Hf O O Hf Hf Hf Hf O Hf O O Hf O Hf Hf Hf Hf O Hf O O O Hf O O Hf Hf O O O O O O O O O O O Hf Hf O O O O O Hf O Hf Hf O Hf Hf O O O Hf O O O O O O O Hf O O O O O O O O O Tb O O O Tb Tb O Tb O Tb O Tb O O Tb Tb O O", "tags": "01110011101001001010010001100110000011100011000111010000011110111111101121121222211212222111122112211222212212121121222121121112222112111112121111111111111111111111", "positions_angstrom": [[3.092, 1.121, 7.463], [10.312, 7.879, 11.641], [7.657, 4.467, 10.184], [7.353, 8.639, 10.986], [2.183, 6.984, 5.672], [3.866, 6.94, 7.712], [1.651, 2.261, 9.381], [10.408, 6.681, 10.561], [2.322, 0.516, 11.826], [9.058, 6.115, 8.381], [2.284, 9.669, 10.899], [5.565, 9.463, 7.304], [1.804, 0.98, 8.428], [0.595, 4.614, 9.096], [3.583, 2.873, 5.649], [0.832, 9.074, 6.31], [9.629, 2.692, 10.124], [8.568, 6.41, 6.87], [2.141, 10.19, 9.363], [7.041, 9.083, 7.866], [3.903, 4.361, 7.946], [8.835, 8.58, 11.653], [1.005, 6.893, 7.983], [4.42, 4.039, 6.432], [9.868, 6.897, 5.981], [6.735, 7.118, 11.188], [7.873, 1.982, 14.428], [9.535, 0.22, 5.302], [8.294, 2.97, 7.931], [5.322, 1.731, 12.12], [3.431, 8.639, 11.317], [8.001, 0.454, 5.835], [0.483, 0.132, 6.037], [3.167, 1.306, 5.858], [6.786, 10.088, 5.097], [8.024, 4.979, 6.248], [0.615, 3.298, 10.006], [7.252, 9.204, 14.333], [1.812, 3.942, 12.865], [7.524, 7.674, 7.112], [7.779, 2.079, 5.656], [0.487, 0.898, 7.484], [7.304, 8.897, 9.413], [3.164, 4.763, 12.724], [7.997, 10.326, 7.364], [5.934, 3.531, 6.638], [3.774, 6.914, 6.068], [8.145, 3.004, 9.581], [6.727, 1.148, 11.65], [5.919, 8.175, 16.256], [7.532, 3.424, 6.58], [1.059, 3.645, 11.504], [3.947, 5.738, 8.819], [5.308, 9.598, 5.707], [4.627, 8.132, 5.356], [0.841, 7.464, 6.459], [4.285, 0.281, 5.29], [7.22, 1.814, 10.228], [6.674, 9.993, 11.595], [0.824, 9.029, 11.239], [2.274, 0.764, 13.408], [4.343, 5.45, 5.604], [0.045, 6.116, 9.034], [6.481, 5.524, 10.592], [2.242, 2.468, 13.558], [0.047, 7.521, 13.23], [5.669, 4.96, 11.872], [3.138, 5.94, 10.164], [3.552, 0.219, 14.175], [1.712, 0.873, 5.225], [6.799, 7.725, 14.848], [8.638, 3.4, 14.716], [3.714, 3.102, 21.896], [0.905, 6.528, 14.882], [0.304, 6.116, 18.992], [8.915, 8.348, 23.851], [8.706, 10.132, 19.644], [10.211, 3.097, 23.479], [2.3, 8.35, 22.378], [4.963, 3.098, 23.481], [6.435, 10.098, 22.089], [5.03, 2.812, 16.709], [8.911, 0.939, 15.127], [8.964, 6.597, 21.893], [6.567, 8.192, 18.259], [8.914, 1.35, 23.851], [10.211, 6.597, 23.479], [10.213, 10.097, 23.48], [7.548, 1.348, 22.375], [1.465, 4.668, 18.124], [2.566, 8.199, 20.175], [4.214, 2.998, 19.884], [10.051, 1.017, 18.962], [8.963, 10.096, 21.894], [3.666, 8.351, 23.854], [6.623, 4.858, 18.706], [7.871, 1.402, 20.274], [3.665, 4.854, 23.855], [2.299, 4.851, 22.379], [3.837, 6.488, 19.733], [7.944, 6.572, 18.175], [0.856, 4.848, 23.901], [3.665, 1.351, 23.854], [8.915, 4.849, 23.852], [1.186, 6.6, 22.09], [2.754, 6.359, 17.857], [8.965, 3.098, 21.893], [6.108, 8.347, 23.899], [10.081, 8.603, 19.426], [6.437, 3.097, 22.09], [4.152, 3.99, 15.344], [4.963, 10.097, 23.48], [1.406, 1.558, 18.49], [4.965, 8.659, 19.313], [6.107, 1.347, 23.902], [0.781, 4.558, 13.942], [1.186, 3.098, 22.092], [1.186, 10.1, 22.091], [7.55, 4.848, 22.376], [7.677, 9.797, 18.002], [2.298, 1.349, 22.379], [9.165, 6.779, 19.814], [7.646, 8.293, 20.211], [7.548, 8.348, 22.376], [3.717, 10.15, 19.783], [2.598, 4.903, 20.121], [2.448, 1.474, 20.245], [3.714, 10.099, 21.895], [4.962, 6.597, 23.479], [6.435, 6.597, 22.088], [3.715, 6.601, 21.895], [6.342, 4.69, 16.595], [5.808, 3.038, 18.54], [0.857, 8.348, 23.903], [3.206, 3.182, 18.097], [2.254, 10.208, 18.263], [9.096, 2.941, 19.702], [0.342, 5.315, 16.447], [8.072, 4.864, 20.26], [0.857, 1.347, 23.903], [4.935, 1.138, 19.969], [6.107, 4.847, 23.901], [5.181, 4.863, 20.185], [0.523, 3.355, 19.357], [4.704, 0.905, 16.822], [2.775, 6.78, 14.784], [4.476, 6.114, 16.023], [0.834, 0.403, 14.11], [6.308, 2.038, 14.967], [8.421, 3.732, 18.036], [4.873, 3.455, 13.26], [4.044, 6.707, 12.024], [5.316, 6.41, 18.24], [9.587, 9.356, 14.582], [5.593, 6.924, 14.108], [0.234, 2.458, 14.972], [7.813, 1.599, 12.832], [1.27, 8.151, 18.159], [8.176, 6.938, 15.15], [1.03, 2.676, 16.873], [8.523, 5.042, 16.228], [5.355, 10.362, 15.165], [5.563, 5.784, 9.302], [0.358, 8.195, 15.978]]}, "structure_after_r2SCAN": {"cell_angstrom": [10.5, 10.5, 29.0], "elements": "O Si O Si O O O O O O Si O Si O O O O Si O Si O O O Si O O Si O O O O Si Si Si O O Si O Si O O O O O O O Si Si Si O Si O Si Si O Si O O O O Si O Si Si O O O O O O Si O O Hf O O Hf Hf Hf Hf O Hf O O Hf O Hf Hf Hf Hf O Hf O O O Hf O O Hf Hf O O O O O O O O O O O Hf Hf O O O O O Hf O Hf Hf O Hf Hf O O O Hf O O O O O O O Hf O O O O O O O O O Tb O O O Tb Tb O Tb O Tb O Tb O O Tb Tb O O", "tags": "01110011101001001010010001100110000011100011000111010000011110111111101121121222211212222111122112211222212212121121222121121112222112111112121111111111111111111111", "positions_angstrom": [[3.092, 1.121, 7.463], [10.234, 7.868, 11.545], [7.614, 4.432, 10.193], [7.283, 8.601, 10.964], [2.183, 6.984, 5.672], [3.866, 6.94, 7.712], [1.625, 2.24, 9.398], [10.366, 6.63, 10.533], [2.138, 0.512, 11.73], [9.058, 6.115, 8.381], [2.162, 9.648, 10.832], [5.565, 9.463, 7.304], [1.804, 0.98, 8.428], [0.545, 4.564, 9.045], [3.583, 2.873, 5.649], [0.832, 9.074, 6.31], [9.556, 2.609, 10.098], [8.568, 6.41, 6.87], [2.142, 10.153, 9.294], [7.041, 9.083, 7.866], [3.903, 4.361, 7.946], [8.747, 8.555, 11.689], [1.005, 6.893, 7.983], [4.42, 4.039, 6.432], [9.868, 6.897, 5.981], [6.689, 7.083, 11.179], [7.676, 1.94, 14.299], [9.535, 0.22, 5.302], [8.294, 2.97, 7.931], [5.136, 1.615, 12.004], [3.259, 8.619, 11.352], [8.001, 0.454, 5.835], [0.483, 0.132, 6.037], [3.167, 1.306, 5.858], [6.786, 10.088, 5.097], [8.024, 4.979, 6.248], [0.528, 3.25, 9.962], [7.046, 9.187, 14.135], [1.677, 3.897, 12.806], [7.524, 7.674, 7.112], [7.779, 2.079, 5.656], [0.487, 0.898, 7.484], [7.338, 8.852, 9.396], [3.048, 4.664, 12.622], [7.997, 10.326, 7.364], [5.934, 3.531, 6.638], [3.774, 6.914, 6.068], [8.079, 2.971, 9.564], [6.563, 1.093, 11.525], [5.748, 8.152, 16.08], [7.532, 3.424, 6.58], [0.894, 3.635, 11.467], [3.947, 5.738, 8.819], [5.308, 9.598, 5.707], [4.627, 8.132, 5.356], [0.841, 7.464, 6.459], [4.285, 0.281, 5.29], [7.094, 1.79, 10.137], [6.548, 9.945, 11.503], [0.659, 9.055, 11.062], [2.05, 0.717, 13.308], [4.343, 5.45, 5.604], [0.044, 6.084, 9.005], [6.434, 5.502, 10.582], [2.04, 2.41, 13.498], [0.012, 7.495, 13.11], [5.592, 4.923, 11.833], [3.117, 5.933, 10.146], [3.284, 0.124, 14.102], [1.712, 0.873, 5.225], [6.638, 7.716, 14.683], [8.42, 3.371, 14.56], [3.49, 3.09, 21.693], [0.818, 6.529, 14.725], [0.1, 6.103, 18.837], [8.691, 8.337, 23.648], [8.484, 10.134, 19.437], [9.988, 3.086, 23.276], [2.076, 8.338, 22.175], [4.74, 3.086, 23.277], [6.211, 10.086, 21.886], [4.849, 2.754, 16.554], [8.694, 0.894, 15.001], [8.74, 6.585, 21.69], [6.364, 8.182, 18.091], [8.69, 1.339, 23.648], [9.987, 6.585, 23.276], [9.989, 10.085, 23.277], [7.325, 1.336, 22.172], [1.263, 4.656, 17.959], [2.356, 8.193, 19.984], [4.008, 2.982, 19.699], [9.835, 1.007, 18.772], [8.74, 10.085, 21.69], [3.442, 8.339, 23.651], [6.426, 4.843, 18.517], [7.653, 1.391, 20.076], [3.441, 4.843, 23.652], [2.075, 4.839, 22.176], [3.629, 6.484, 19.538], [7.751, 6.563, 17.977], [0.632, 4.836, 23.698], [3.441, 1.339, 23.65], [8.691, 4.838, 23.648], [0.962, 6.588, 21.887], [2.568, 6.342, 17.661], [8.741, 3.086, 21.689], [5.884, 8.335, 23.696], [9.851, 8.592, 19.227], [6.213, 3.086, 21.887], [3.97, 3.938, 15.209], [4.739, 10.085, 23.277], [1.192, 1.549, 18.307], [4.744, 8.651, 19.117], [5.883, 1.336, 23.698], [0.649, 4.549, 13.866], [0.962, 3.086, 21.888], [0.962, 10.088, 21.888], [7.326, 4.836, 22.172], [7.453, 9.797, 17.806], [2.074, 1.337, 22.176], [8.956, 6.774, 19.615], [7.415, 8.282, 20.01], [7.325, 8.337, 22.173], [3.496, 10.141, 19.576], [2.383, 4.899, 19.923], [2.228, 1.455, 20.055], [3.49, 10.087, 21.692], [4.738, 6.585, 23.276], [6.211, 6.586, 21.885], [3.491, 6.589, 21.692], [6.168, 4.674, 16.414], [5.616, 3.023, 18.372], [0.633, 8.336, 23.7], [2.995, 3.141, 17.924], [2.032, 10.206, 18.067], [8.894, 2.921, 19.509], [0.182, 5.358, 16.304], [7.859, 4.848, 20.066], [0.633, 1.335, 23.7], [4.717, 1.124, 19.795], [5.883, 4.835, 23.698], [4.967, 4.856, 19.994], [0.317, 3.336, 19.188], [4.527, 0.852, 16.689], [2.689, 6.764, 14.507], [4.323, 6.072, 15.874], [0.595, 0.354, 13.96], [6.112, 2.001, 14.835], [8.231, 3.721, 17.85], [4.773, 3.389, 13.13], [3.897, 6.689, 12.08], [5.129, 6.406, 18.068], [9.38, 9.292, 14.379], [5.464, 6.855, 13.968], [0.01, 2.415, 14.8], [7.626, 1.577, 12.71], [1.056, 8.137, 17.951], [8.044, 6.99, 14.99], [0.803, 2.684, 16.708], [8.373, 5.052, 16.047], [5.152, 10.318, 14.987], [5.558, 5.772, 9.274], [0.222, 8.18, 15.798]]}, "notes_on_the_results": {"known_limit": "Where our DFT code holds a lanthanide's 4f shell in the core, it uses pslibrary's PAW files with an added f projector. That projector was set by agreement with VASP, so a repeat in VASP isn't wholly independent. "}, "run_times": ["melt and quench of 2 cells with the learned potential PET-MAD, 64 runs (164 atoms): 2,140 to 5,360 s each on 4 vCPUs (AMD EPYC, Intel Xeon).", "r²SCAN relaxation in our DFT code, 128 runs (164 atoms): 125 to 1,209 s each on 16 vCPUs (AMD EPYC, Intel Xeon).", "HSE06 single point in our DFT code, 4 runs (164 atoms): 485 to 1,834 s each on 16 vCPUs (AMD EPYC, Intel Xeon)."]}